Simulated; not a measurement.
{"formula": "Li4GeO4", "space_group": "Cmcm", "property": "point defect", "of": {"defect": "interstitial Ge"}, "method": {"name": "r²SCAN supercell at one k-point, searched from several starting structures in PBEsol, corrected for its size, and set against HSE06's band edges", "program": "VASP 6.6.1, with our DFT code for the band edges and the permittivity, and pydefect 0.10.1 for the correction"}, "notes": ["Charges from +4 to −4 were calculated, in a supercell of 72 atoms whose images lie 9.5 Å apart. There, at one mean-value k-point, away from Γ, VASP relaxed 30 defect structures with PBEsol, and then, with r²SCAN, the best at each charge that the defect held. A relaxation stops, often at its first step in the second functional, once it is predicted to gain under 4 meV more in the first or 8 meV in the second, and that gain is counted. One that runs out of steps may have up to 50 meV left. The size correction (after Kumagai and Oba) uses a static permittivity of 6.5 to 7.4 by axis.", "The remaining notes are on the crystal's structure and ground state.", "The gap in r²SCAN is typically 20 to 30% too narrow, by our tests."], "caution": "Some of these results are doubtful; see the notes after them.", "values": {"host_band_gap_eV": 6.19, "stable_charges": [4, 3, 2, 0, -1, -2], "transition_levels": [{"charges": "+4/+3", "above_valence_band_eV": 1.17, "below_conduction_band_eV": 5.02}, {"charges": "+3/+2", "above_valence_band_eV": 1.93, "below_conduction_band_eV": 4.26}, {"charges": "+2/0", "above_valence_band_eV": 3.71, "below_conduction_band_eV": 2.48}, {"charges": "0/-1", "above_valence_band_eV": 4.76, "below_conduction_band_eV": 1.43}, {"charges": "-1/-2", "above_valence_band_eV": 5.1, "below_conduction_band_eV": 1.09}], "formation_energy_with_fermi_level_at_valence_band_top_eV": {"+4": -4.15, "+3": -2.98, "+2": -1.05, "+1": 2.81, "0": 6.37, "-1": 11.13, "-2": 16.23, "-3": 22.81}, "formation_energy_with_fermi_level_in_mid_gap_eV": 5.14, "growth_for_these_energies": {"favours_the_defect": "most", "chemical_potentials_from_elements_at_0_K_eV": {"Ge": 0.0}, "in_equilibrium_with": ["elemental Ge"]}, "opposite_growth": {"chemical_potentials_from_elements_at_0_K_eV": {"Ge": -5.24}, "in_equilibrium_with": ["O₂ gas at 1000 K and 1 bar", "solid Li₂O from the Materials Project"], "adds_to_formation_energy_eV": 5.24}, "unpaired_electrons": {"+4": 0, "+3": 1, "+2": 0, "0": 0, "-1": 1, "-2": 0}, "capture_of_a_carrier": {"charge_before": 0, "captures": "hole", "zero_phonon_line_eV": 3.55, "relaxation_energy_eV": 1.67, "mean_phonon_energy_meV": null, "huang_rhys_factor": null, "classical_barrier_to_nonradiative_capture_eV": null, "emission_peak_if_radiative_eV": 1.89, "emission_width_at_300_K_eV": 0.75}}, "structure": {"cell": {"a": 7.754, "b": 7.307, "c": 6.038}, "sites": [["Li", "8e", 0.1612, 0, 0], ["Li", "8g", 0.1474, 0.2721, 0.25], ["Ge", "4c", 0, 0.6601, 0.25], ["O", "8f", 0, 0.2042, 0.5067], ["O", "8g", 0.1951, 0.5366, 0.25]], "relaxed_in": "r²SCAN", "starting_structure": "a measured one from the Crystallography Open Database"}, "ground_state": {"method": "r²SCAN", "program": "our DFT code", "energy_above_hull_meV_per_atom": 0, "magnetic_order": "none"}, "notes_on_the_results": {"notes": ["Aligned by the mean electrostatic potential, HSE06's valence-band top lies 0.83 eV below r²SCAN's, and its conduction-band bottom 0.31 eV above r²SCAN's, whose gap is 5.05 eV with the supercell's settings. Unless it is said below, a deep level stays put while those edges move, so its depth changes by that edge's shift.", "The level (+2/0) takes more than one electron at once (negative U), and there the charge +1 lies 0.16 eV higher.", "At a charge of +2, it has 2 O at 1.83 to 2.04 Å, and one Li atom has moved 1.6 Å away from it. At a charge of +3, with one unpaired electron and 54% of the atoms' spin on one Ge and one O, it has 4 O at 1.84 to 2.02 Å, and one Li atom has moved 2.3 Å away from it. At a charge of +4, it has 5 O at 1.72 to 2.00 Å, and one Ge atom has moved 1.5 Å away from it. At a charge of 0, it has 3 O at 1.81 Å, and one Ge atom has moved 0.9 Å away from it. At a charge of −1, with one unpaired electron and 65% of the atoms' spin on three Ge and two O, it has 3 O at 1.85 Å, and one O atom has moved 1.4 Å off its site.", "At a charge of 0 the defect can capture a hole from the valence-band top, which frees 3.55 eV. The atoms then rearrange, by 18.9 amu^½ Å in mass-weighted distance, and give 1.67 eV to phonons, so the emission peaks at 1.89 eV. Of that relaxation, 0.30 eV is the correction for the cell's size, mostly for the ions' polarisation beyond it. The motion and its forces are only those within the cell. An atom moves by 1.5 Å or more, so that distance is too long if a like site lies nearer. By the forces that set off that motion, the phonons' mean energy is 40 meV, and so the Huang–Rhys factor is 42. That makes the band 0.61 eV wide at half its height in the cold, and 0.75 eV at 300 K. The two states' parabolas cross 0.53 eV up, which is the classical barrier to capture without light. Any error in HSE06's gap passes into these energies. This capture is at the level (+1/0), 3.55 eV above the valence-band top and 2.64 eV below the conduction-band bottom. That isn't among the levels above, since the state at a charge of +1 misses being stable by 0.16 eV where it comes nearest. In that state, with one unpaired electron and 61% of the atoms' spin on one Ge, it has 1 O at 1.85 Å, and 2 Li atoms have moved 1.1 to 1.4 Å away from it. One pair of parabolas doesn't describe so long a move, so the phonons' energy, the Huang–Rhys factor and the barrier can't be trusted. The hole is taken from its band's edge, though by this method it first traps itself in this crystal, by 0.81 eV, which would lower the zero-phonon line by as much. In our tests in GaN, this method's emission peaks were 0.15 to 0.9 eV too low.", "With the Fermi level at the valence-band top, the formation energy is 29.89 eV at a charge of −4. By these runs that charge is never stable, and in a larger cell the defect may not keep it.", "O₂ is taken as no richer than at 1000 K and 1 bar, and all else is at 0 K. With the Fermi level less than 1.04 eV above the valence-band top its energy is below zero, so it would form until it had pushed the Fermi level back.", "The size correction reaches 5.7 eV, so the energy at a charge of +4, +3, +2 and −3 is less sure. Its structure at a charge of −2 isn't described here, and may differ by bonds that are broken or made. Each charge's spin was chosen at a k-point that splits degenerate levels, and in PBEsol unless another came close there, so a higher one may be the true one. Only its likeliest places were calculated, so a lower one may have been missed. At a charge of +3 it has pushed one Li so far that it may have taken that atom's site, and left that atom as the interstitial. The two may then cost less apart. Only the nearest neighbours are listed, so longer bonds may be left out. HSE06 often makes so wide a gap too narrow, by a few tenths of an eV or, in the widest, by over 2 eV, so levels may lie further from one edge or both than is given, and one just inside the true gap may be missed. The edges' error also passes into the formation energies of charged states, and of those with a shallow or localised carrier.", "The remaining notes are on the crystal's structure and ground state.", "Learned potentials relaxed some other structures of this formula and put them higher, and DFT didn't calculate them, so one may still be lower."], "on_the_method": {"known_error": "This sort of defect wasn't checked systematically, but donors' levels deeper than 0.1 eV were 0.4 eV from measured ones on average, and anion vacancies' 0.6 eV; formation energies were 0.5 eV off for Schottky and Frenkel pairs, nearly all in halides, and a like calculation of neutral oxygen vacancies was 0.8 eV off."}}, "run_times": {"this_property": ["Our DFT code, r²SCAN single point (18 atoms, 60 k-points): 8 s on 4 vCPUs (Intel Xeon 6975P-C).", "Our DFT code, HSE06 single point (18 atoms, 32 k-points): 9 s on 16 vCPUs (AMD EPYC 9R45).", "Our DFT code, r²SCAN single point with band energies (18 atoms, 108 k-points, bands at 4 k-points): 9 s on 4 vCPUs (Intel Xeon 6975P-C).", "Our DFT code, r²SCAN DFPT Γ-point phonons, permittivity and Born charges with their ground state (18 atoms, 60 k-points, further k-points of its own for the field's response): 24 s on 16 vCPUs (AMD EPYC).", "pydefect, finite-size charge corrections, 35 runs: 2 to 4 s each on 4 vCPUs, summing to 83 s.", "Its runs, timed or not, include those on the perfect crystal, and any on an element, but not those behind its hull of competing phases."]}}